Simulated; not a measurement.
{"formula": "Tl2SrPuS4", "space_group": "P2/m", "property": "altermagnetism and spin splitting", "method": {"name": "r²SCAN+rVV10", "program": "dft", "known_error": "Its classing of a given order agreed with a second analysis for all 137 antiferromagnets in our tests, so it is as sure as the calculated order and structure."}, "notes": ["These values belong to the calculated collinear order, which may well not be the real one, and another order would have others.", "The values leave out spin–orbit coupling.", "The remaining notes are on the crystal's structure and ground state.", "A partly filled 5f shell has several states in r²SCAN, and a calculation can end in one that is up to 0.1 eV per atom above the lowest, with another gap and another ranking of the magnetic orders.", "The moments on plutonium are the spins alone, without the orbital moment, which opposes the spin and is usually as large or larger. The real moments on plutonium, and their order, may be quite different, or they may vanish. With five 5f electrons plutonium's real moment is about 1 μB at most, and with six it is zero, so a larger spin here doesn't mean a larger real moment.", "r²SCAN puts the filled 5f levels of plutonium too high and the empty ones too low, so the real gap may be much wider than r²SCAN's.", "r²SCAN+rVV10 can choose the wrong magnetic order, or give one to a crystal that really has none."], "values": {"is_altermagnet": false, "largest_spin_moment_within_a_sphere_μB": 4.08}, "structure": {"cell": {"a": 7.191, "b": 4.154, "c": 7.72, "beta": 108.13}, "sites": [["Tl", "1a", 0, 0, 0], ["Tl", "1e", 0.5, 0.5, 0], ["Sr", "1f", 0, 0.5, 0.5], ["Pu", "1g", 0.5, 0, 0.5], ["S", "2m", 0.2661, 0, 0.7076], ["S", "2n", 0.2868, 0.5, 0.2973]], "relaxed_in": "r²SCAN+rVV10", "starting_structure": "a calculated one from the Alexandria database"}, "ground_state": {"method": "r²SCAN+rVV10", "program": "dft", "energy_above_hull_meV_per_atom": 37, "magnetic_order": "antiferromagnetic"}, "notes_on_the_results": {"notes": ["In the calculated order, spins are opposed in all of the Pu–Pu pairs at 4.15 Å. The real crystal's pattern can be another.", "It isn't an altermagnet, since a translation takes one spin's atoms to the other's, which makes the two spins' bands the same at every k-point. None of the orders that were searched is one."]}}